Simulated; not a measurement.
{"formula": "BaNdGaO4", "space_group": "P2_12_12_1", "property": "point defect", "of": {"defect": "Ga on Nd's site"}, "method": {"name": "HSE06 supercell at one k-point, with the atoms held where r²SCAN left them after a search in PBEsol, and corrected for its size", "program": "VASP 6.6.1, with our DFT code for the band gap and the permittivities, and pydefect 0.10.1 for the correction", "known_error": "This sort of defect wasn't checked systematically, but donors' levels deeper than 0.1 eV were 0.3 eV from measured ones on average, and anion vacancies' 0.5 eV; it binds localised holes less deeply than our study in r²SCAN, by up to 2 eV in the widest gaps."}, "notes": ["Charges from +4 to −2 were calculated, in a supercell of 112 atoms whose images lie 12.2 Å apart. There, at one mean-value k-point, away from Γ, VASP relaxed 24 defect structures with PBEsol, and then, with r²SCAN, the best at each charge that the defect held. A relaxation stops, often at its first step in the second functional, once it is predicted to gain under 4 meV more in the first or 8 meV in the second, and that gain is counted. One that runs out of steps may have up to 50 meV left. The size correction (after Kumagai and Oba) uses a static permittivity of 17.2 to 19.2 by axis.", "An electron that might trap itself beside it wasn't sought.", "The remaining notes are on the crystal's structure and ground state.", "Nd is calculated as trivalent, with its 4f electrons held in the core, so their moment and levels are left out. Its PAW file is pslibrary's, regenerated with an added f projector that was set by agreement with VASP.", "The gap in r²SCAN is usually too narrow, but the 4f levels that are left out, above all Pr's and Tb's, can really lie inside a wide gap, and make the real one narrower still."], "caution": "Some of these results are doubtful; see the notes after them.", "values": {"stable_charges": null, "transition_levels": null}, "structure": {"cell": {"a": 5.861, "b": 7.113, "c": 9.942}, "sites": [["Ba", "4a", 0.0058, 0.0797, 0.4211], ["Nd", "4a", 0.0136, 0.2476, 0.7996], ["Ga", "4a", 0.0134, 0.5347, 0.4172], ["O", "4a", 0.0009, 0.9017, 0.9227], ["O", "4a", 0.1648, 0.7504, 0.4707], ["O", "4a", 0.2436, 0.4469, 0.3036], ["O", "4a", 0.2445, 0.9859, 0.183]], "relaxed_in": "r²SCAN", "starting_structure": "a measured one from the Crystallography Open Database"}, "ground_state": {"method": "r²SCAN", "program": "our DFT code", "energy_above_hull_meV_per_atom": 0, "magnetic_order_without_4f_moments": "none"}, "notes_on_the_results": {"notes": ["VASP then ran HSE06 on six of the defect's structures and on the perfect cell, with the atoms held. Those are the states that were stable in r²SCAN or might become so, and the hybrid hasn't tested any other charge. The valence-band top is the perfect cell's highest level, moved by r²SCAN's step from its k-point to the true top, and the gap of 5.5 eV is HSE06's by our DFT code. The 4f electrons of Nd are held in the core, so any band edge, level or trapping that they would bring is left out.", "Its levels in HSE06 aren't settled, since the study in r²SCAN, with self-interaction taken out, traps a hole on it, and the hybrid binds it less than that study does, and by under 0.6 eV if at all, on a structure from that study.", "Counting from the valence-band top, the study from r²SCAN's energies, in the same gap, has (+3/+1) unsettled at 0.53 eV; (+1/0) at 0.92 eV; (0/−2) at 3.67 eV. That study's energy at a charge of +1 isn't plain r²SCAN's, whose self-interaction tends to spread a carrier. The trapped hole's energy is taken from its orbital, as calculated in the same structure without that carrier. Not all of that study's levels are settled.", "These further numbers aren't settled. By HSE06's own states, at +3, +2, +1, 0, −1 and −2, the metastable (+1/0) lies 0.54 eV above the valence-band top, (+3/+2) lies 0.62 eV above the valence-band top, (+2/0) lies 0.70 eV above the valence-band top and (0/−2) lies 1.90 eV below the conduction-band bottom."]}, "run_times": {"this_property": ["Our DFT code, r²SCAN single point (28 atoms, 24 k-points): 18 s on 4 vCPUs (AMD EPYC).", "Our DFT code, HSE06 single point with band energies (28 atoms, 18 k-points, bands at 2 k-points): 4.8 min on 16 vCPUs (Intel Xeon).", "Our DFT code, r²SCAN single point with band energies (28 atoms, 60 k-points, bands at 4 k-points): 39 s on 4 vCPUs (AMD EPYC).", "Our DFT code, r²SCAN DFPT Γ-point phonons, permittivity and Born charges with their ground state (28 atoms, 24 k-points, 96-point k-mesh for the field's response in a reduced basis): 17 min on 16 vCPUs (AMD EPYC).", "pydefect, finite-size charge corrections, 38 runs: 2 to 7 s each on 4 vCPUs, summing to 1.8 min.", "Its runs, timed or not, include those on the perfect crystal, and the semilocal search for the defect's structures."]}}